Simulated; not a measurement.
{"formula": "Sr3YAg4", "space_group": "P4/mmm", "property": "plasma frequency and Fermi velocity", "method": {"name": "r²SCAN", "program": "The DFT code and BoltzTraP2 26.3.1", "known_error": "In our tests on 28 metals, its plasma frequencies missed the measured ones by 13% in the median and were mostly too high, most of all in the magnets Fe and FeSn, at 1.7 and 2.6 times the measured."}, "notes": ["BoltzTraP2 interpolated the bands from 4075 irreducible k-points. The sums over the Fermi surface are at 300 K, without spin–orbit coupling. The plasma frequency is Drude's, unscreened. All electrons are taken to have one mean free path λ, which isn't calculated. Correlations that make electrons heavier are left out."], "structure": {"cell": {"a": 3.809, "c": 15.452}, "sites": [["Sr", "1a", 0, 0, 0], ["Sr", "2g", 0, 0, 0.2576], ["Y", "1b", 0, 0, 0.5], ["Ag", "2h", 0.5, 0.5, 0.1275], ["Ag", "2h", 0.5, 0.5, 0.3999]], "relaxed_in": "r²SCAN", "starting_structure": "a calculated one from the Alexandria database"}, "values": {"plasma_frequency_eV": 4.68, "rms_fermi_velocity_1e5_m_per_s": 5.39, "resistivity_times_mean_free_path_1e-16_ohm_m2": 13.1, "lowest_plasma_frequency_eV": 4.27, "highest_plasma_frequency_eV": 4.87, "resistivity_times_mean_free_path_along_best_axis_1e-16_ohm_m2": 12.1, "resistivity_times_mean_free_path_along_worst_axis_1e-16_ohm_m2": 15.7}, "ground_state": {"method": "r²SCAN", "program": "dft", "energy_above_hull_meV_per_atom": 56, "magnetic_order": "none"}, "notes_on_the_results": {"notes": ["The plasma frequency is 4.87 eV in the ab plane and 4.27 along c, with a root mean square of 4.68. On their own k-mesh, these sums have 0.81 states per eV and atom at the Fermi level.", "The resistivity times λ is 12.1 × 10⁻¹⁶ Ω m² in the ab plane and 15.7 along c, with a harmonic mean of 13.1."]}, "run_times": {"this_property": ["r²SCAN single point with band energies, 2 runs (8 atoms, 200 k-points): 15 s (bands at 45 k-points) and 22 s (bands at 98 k-points) on 4 vCPUs (AMD EPYC).", "r²SCAN single point with band energies, 13 runs (8 atoms, 200 k-points): from 15 s (bands at 255 k-points) to 28 s (bands at 1,019 k-points) on 16 vCPUs (AMD EPYC), summing to 4.6 min.", "BoltzTraP2, band interpolation and Boltzmann transport, 5 runs (8 atoms): from 5 s (7 bands, 98 irreducible k-points) to 18 s (8 bands, 1,539 irreducible k-points) on 4 vCPUs (AMD EPYC), summing to 50 s.", "BoltzTraP2, band interpolation and Boltzmann transport (8 atoms, 8 bands, 4,075 irreducible k-points): 1.9 min on 32 vCPUs (AMD EPYC).", "Together these used 2.3 vCPU-hours."]}}